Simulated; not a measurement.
{"formula": "FeGa2S4", "space_group": "P-3m1", "property": "one free layer's structure and bands, and the energy to peel it off the crystal", "method": {"name": "r²SCAN+rVV10, with HSE06 for the gap that is marked so", "program": "dft", "known_error": "Layers with moments or a Hubbard U are all but untested against measurement, and in our tests of r²SCAN+rVV10 on others its exfoliation energies lay within the wide scatter of measurements for three crystals and 35% under the one measurement for a fourth, the gaps of 11 monolayers were on average a fifth narrower than tunnelling spectra give on a substrate (which itself narrows them), and the ionisation energies of three dichalcogenides were within 0.15 eV of the usual values on a substrate, so that with the narrow gaps their affinities came out 0.4 to 0.6 eV too large, while wide-gap BN's ionisation energy was 1.5 eV too small. Those tests were all without HSE06."}, "notes": ["The gap is called direct or indirect in the zone of the layer's magnetic cell.", "X lies along the layer's a, and Y along its b.", "Here k is in the reciprocal vectors of the layer's cell.", "The layer's values leave out spin–orbit coupling.", "The free layer keeps the order of spins that it has within the crystal, and no other was tried.", "The crystal's spins or orbitals distort it. The bulk structure given here averages that out, but the layer keeps it, and its strain and contacts are counted from the distorted crystal.", "The shortest contact between the crystal's layers is S–S.", "The layer was relaxed with about 14 Å of vacuum between its images, keeping its symmetry, and wasn't tested for distortions or unstable vibrations. Its cell is converged to about 0.3% by its stress, with any steps made between relaxations in fixed cells.", "The space group and the ground state are the bulk crystal's, as are the sizes of the errors in the later notes, though their warnings about the method hold for the layer too.", "The remaining notes are on the crystal's structure and ground state.", "A real form can lie above another if it is made at high pressure or temperature. DFT can also misrank two forms, as r²SCAN puts rutile above anatase, and hcp Co above bcc.", "Without a U, the gap in r²SCAN+rVV10 of a compound with moments on an open d shell can be several times too narrow.", "r²SCAN+rVV10 can choose the wrong magnetic order, or give one to a crystal that really has none."], "caution": "Some of these results are doubtful; see the notes after them.", "structure": {"free_layer": {"layer_group_in_its_standard_setting": "p2_1/m11", "cell": {"a": 3.635, "b": 12.617, "gamma": 90.0}, "columns": ["element", "x", "y", "height_Å", "moment_within_its_sphere_μB"], "atoms": [["Fe", 0.25, 0.3801, -0.001, 3.43], ["Fe", 0.25, 0.8801, -0.001, -3.43], ["Fe", 0.75, 0.1199, 0.001, -3.43], ["Fe", 0.75, 0.6199, 0.001, 3.43], ["Ga", 0.75, 0.4573, -3.518, 0.0], ["Ga", 0.75, 0.9573, -3.518, 0.0], ["Ga", 0.25, 0.2074, -3.461, 0.0], ["Ga", 0.25, 0.7074, -3.461, 0.0], ["Ga", 0.75, 0.2926, 3.461, 0.0], ["Ga", 0.75, 0.7926, 3.461, 0.0], ["Ga", 0.25, 0.0427, 3.518, 0.0], ["Ga", 0.25, 0.5427, 3.518, 0.0], ["S", 0.25, 0.0418, -4.511, 0.0], ["S", 0.25, 0.5418, -4.511, 0.0], ["S", 0.75, 0.29, -4.497, 0.0], ["S", 0.75, 0.79, -4.497, 0.0], ["S", 0.75, 0.4584, -1.319, 0.11], ["S", 0.75, 0.9584, -1.319, -0.11], ["S", 0.25, 0.2093, -1.262, -0.04], ["S", 0.25, 0.7094, -1.262, 0.04], ["S", 0.75, 0.2907, 1.262, 0.04], ["S", 0.75, 0.7906, 1.262, -0.04], ["S", 0.25, 0.0416, 1.319, -0.11], ["S", 0.25, 0.5416, 1.319, 0.11], ["S", 0.25, 0.21, 4.497, 0.0], ["S", 0.25, 0.71, 4.497, 0.0], ["S", 0.75, 0.4582, 4.511, 0.0], ["S", 0.75, 0.9582, 4.511, 0.0]], "relaxed_in": "r²SCAN+rVV10"}, "bulk_crystal": {"cell": {"a": 3.638, "c": 12.182}, "sites": [["Fe", "1a", 0, 0, 0], ["Ga", "2d", "1/3", "2/3", 0.2864], ["S", "2d", "1/3", "2/3", 0.1059], ["S", "2d", "1/3", "2/3", 0.6305]], "relaxed_in": "r²SCAN+rVV10", "starting_structure": "a measured one from the Crystallography Open Database"}}, "values": {"exfoliation_energy_meV_per_Å2": 16.3, "exfoliation_energy_meV_per_atom": 27, "layer_band_gap_eV": 0.71, "layer_gap_is_direct": null, "layer_least_direct_gap_eV": 0.77, "layer_least_direct_gap_at": "a point near k = (0.23, 0.5)", "layer_band_gap_hse06_eV": 2.04, "layer_ionisation_energy_eV": 4.57, "layer_electron_affinity_eV": 3.85, "layer_magnetic_order": "antiferromagnetic", "layer_thickness_between_outermost_nuclei_Å": 9.02, "layer_strain_when_freed_percent": 0.0, "layer_spacing_in_the_crystal_Å": 12.18, "shortest_contact_between_layers_Å": 3.81}, "ground_state": {"method": "r²SCAN+rVV10", "program": "dft", "energy_above_hull_meV_per_atom": 27, "magnetic_order": "antiferromagnetic"}, "notes_on_the_results": {"notes": ["The layer's gap comes out indirect, with its valence top at a point 0.4 of the way from Γ to X and its conduction bottom at Γ, but by under 0.1 eV, too little for the method to settle.", "In HSE06, by the DFT code, at the same positions and without spin–orbit coupling, the layer's gap is 2.04 eV. The crystal's gap in HSE06 is 1.86 eV.", "The cell given is the layer's magnetic one, with 2 times the area of its chemical cell.", "The remaining notes are on the crystal's structure and ground state.", "The crystal lies 27 meV per atom above another structure of this formula, one from our own calculations in space group P-42m.", "In its magnetic order, a distortion shifts atoms by up to 0.07 Å, which is averaged out in the structure that is given."]}, "run_times": {"this_property": ["r²SCAN+rVV10 single point, 9 runs (28 atoms, spin-polarised): from 52 s to 3.3 min (both of those: 81 k-points) on 16 vCPUs, summing to 17 min.", "r²SCAN+rVV10 relaxation in a fixed cell, 3 runs (28 atoms, 27 k-points, spin-polarised, cell with vacuum, 3 steps): 2.4 to 2.6 min each on 16 vCPUs (AMD EPYC), summing to 7.5 min.", "r²SCAN+rVV10 single point with band energies, 2 runs (28 atoms, 27 k-points, spin-polarised, cell with vacuum): 92 s (bands at 56 k-points) and 3.6 min (bands at 41 k-points) on 16 vCPUs.", "HSE06 single point with band energies (28 atoms, 6 k-points, bands at 6 k-points, spin-polarised, cell with vacuum): 22 min on 32 vCPUs (AMD EPYC).", "HSE06 single point with band energies (28 atoms, 18 k-points, bands at 4 k-points, spin-polarised): 61 min on 16 vCPUs (AMD EPYC).", "Together these used 36 vCPU-hours."]}}